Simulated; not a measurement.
{"formula": "YAl3(BO3)4", "space_group": "R32", "property": "sound speeds, the Debye temperature, and rough estimates of the thermal conductivity", "method": {"name": "Christoffel's equation for sound, starting from the crystal as relaxed in PBEsol", "program": "dft", "run_in": "PBEsol", "by_quantity": ["Debye temperature, longitudinal speed of sound, transverse speed of sound: PBEsol, from the elastic constants"], "in_general": "The elastic constants, from strained cells in the ground state's own method, give the speeds and the Debye temperature. Cahill's model gives the conductivity of a glass, and Slack's formula a rough one for the crystal, with no scattering calculated and the anharmonicity guessed from Poisson's ratio. In our test on 51 measured crystals, with r²SCAN's elastic constants, Slack's was typically off by a factor of 2.6, either way. The ground state's own program gives the stresses. Our own scripts fit the elastic constants to them, and apply the published formulas."}, "values": {"longitudinal_sound_speed_of_a_polycrystal_in_km/s": 9.09, "shear_sound_speed_of_a_polycrystal_in_km/s": 4.74, "Debye_mean_of_the_sound_speeds_in_km/s": 5.23, "highest_sound_speed_in_any_direction_in_km/s": 10.41, "lowest_sound_speed_in_any_direction_in_km/s": 3.77, "acoustic_impedance_of_a_polycrystal_in_MRayl": 34.0, "Debye_temperature_from_the_elastic_constants_in_K": 748, "least_lattice_thermal_conductivity_at_300_K_by_Cahill's_model_in_W/(m_K)": 1.62, "lattice_thermal_conductivity_at_300_K_by_Slack's_formula_in_W/(m_K)": 7.1}, "structure": {"cell": {"a": 9.3, "c": 7.209}, "sites": [["Y", "3a", 0, 0, 0], ["Al", "9d", 0.4446, 0, 0], ["B", "3b", 0, 0, 0.5], ["B", "9e", 0.5566, 0, 0.5], ["O", "9e", 0.1489, 0, 0.5], ["O", "9e", 0.4081, 0, 0.5], ["O", "18f", 0.0329, 0.8167, 0.1874]], "relaxed_in": "PBEsol", "starting_structure": "a calculated one from the Materials Project"}, "notes_on_the_results": {"notes": ["Sound, from the elastic constants by the DFT code's PBEsol: in a polycrystal 9.09 km/s lengthwise and 4.74 in shear, from a bulk modulus of 196 GPa, a shear modulus of 84.0 GPa and a density of 3.74 g/cm³. Its acoustic impedance is 34.0 MRayl.", "The three waves' speeds in km/s are 10.31, 5.48 and 3.77 along a; 8.31, 4.31 and 4.31 along c. Over all directions they range from 3.77 to 10.41.", "Debye temperature: 748 K, from a mean speed of 5.23 km/s, which is over the single crystal's directions and weights the slowest waves most.", "Cahill's model gives 1.62 W/(m K) at 300 K for the conductivity that its lattice would have as a glass, which is roughly the least that it could have.", "Slack's formula gives 7.1 W/(m K) at 300 K, for 20 atoms in the primitive cell and a Grüneisen parameter of 1.86, which is only guessed from Poisson's ratio, 0.31. No scattering of phonons was calculated."]}, "run_times": {"this_calculation": ["PBEsol relaxation in a fixed cell for the elastic constants, 4 runs (20 atoms, 100 k-points): from 14 s (6 steps) to 32 s (8 steps) on 16 vCPUs, summing to 85 s.", "PBEsol relaxation in a fixed cell for the elastic constants (20 atoms, 100 k-points, 3 steps): 11 s on 4 vCPUs (AMD EPYC).", "Together these used 23 vCPU-minutes."]}}